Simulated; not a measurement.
{"formula": "C20H30MnN16O4S2", "space_group": "P-1", "property": "Bader charges", "method": {"name": "r²SCAN+rVV10, with Bader's analysis of the density", "program": "our DFT code", "known_error": "In our tests on over 100 crystals, our DFT code's and VASP's mean charges of an element differed by 0.01 e in the median, and by about 0.3 e at most, in perchlorates, where our DFT code's match a calculation with all the electrons."}, "notes": ["Sites are numbered by element in the order of the structure's list, and are given only where an element's atoms differ by 0.05 e or more.", "A Bader charge is not an oxidation state: in a salt it's usually smaller, and in an alloy it also counts how the atoms share the space.", "Our own script averages the atoms' charges, and gives any maximum of the density on a bond between two like atoms of a non-metal or metalloid to those atoms.", "The remaining notes are on the crystal's structure and ground state.", "Without a U, the gap in r²SCAN+rVV10 of a compound with moments on an open d shell can be several times too narrow.", "r²SCAN+rVV10 can choose the wrong magnetic order, or give one to a crystal that really has none."], "caution": "The crystal's structure or ground state is in some doubt; see the notes after the results.", "structure": {"cell": {"a": 8.474, "b": 8.773, "c": 10.553, "alpha": 82.18, "beta": 84.38, "gamma": 69.79}, "sites": [["Mn", "1a", 0, 0, 0], ["C", "2i", 0.0342, 0.6686, 0.8796], ["C", "2i", 0.1199, 0.2154, 0.7578], ["C", "2i", 0.221, 0.1805, 0.1215], ["C", "2i", 0.2513, 0.8916, 0.3808], ["C", "2i", 0.2419, 0.9656, 0.7374], ["C", "2i", 0.2645, 0.3297, 0.5683], ["C", "2i", 0.291, 0.2875, 0.4313], ["C", "2i", 0.3017, 0.4293, 0.3345], ["C", "2i", 0.3346, 0.3801, 0.199], ["C", "2i", 0.3747, 0.7583, 0.0778], ["O", "2i", 0.0611, 0.7967, 0.5137], ["O", "2i", 0.326, 0.6866, 0.5489], ["N", "2i", 0.0422, 0.4202, 0.1636], ["N", "2i", 0.0709, 0.1819, 0.0933], ["N", "2i", 0.1251, 0.068, 0.8122], ["N", "2i", 0.2052, 0.3219, 0.1636], ["N", "2i", 0.2091, 0.7838, 0.4891], ["N", "2i", 0.2282, 0.2004, 0.6557], ["N", "2i", 0.2367, 0.8104, 0.0416], ["N", "2i", 0.3086, 0.0406, 0.6412], ["H", "2i", 0.0449, 0.3319, 0.7906], ["H", "2i", 0.1358, 0.968, 0.3365], ["H", "2i", 0.1676, 0.6245, 0.8937], ["H", "2i", 0.1577, 0.4416, 0.5801], ["H", "2i", 0.1865, 0.2509, 0.4102], ["H", "2i", 0.1848, 0.5337, 0.3393], ["H", "2i", 0.2763, 0.8343, 0.7528], ["H", "2i", 0.34, 0.8126, 0.3153], ["H", "2i", 0.3394, 0.0823, 0.1117], ["H", "2i", 0.3136, 0.9619, 0.4216], ["H", "2i", 0.3393, 0.4818, 0.1286], ["H", "2i", 0.3756, 0.3479, 0.599], ["H", "2i", 0.4042, 0.4701, 0.3538], ["H", "2i", 0.4069, 0.183, 0.4227], ["H", "2i", 0.4534, 0.2799, 0.1895], ["S", "2i", 0.4379, 0.3128, 0.8687]], "relaxed_in": "r²SCAN+rVV10", "starting_structure": "a measured one from the Crystallography Open Database"}, "values": {"mean_charges_e": {"Mn": 1.56, "C": 0.57, "O": -0.5, "N": -0.87, "H": 0.09, "S": 0.17}, "charges_of_unlike_sites_e": {"C1": 1.07, "C2": 1.05, "C3": 1.09, "C4": 0.2, "C5": 1.06, "C6": 0.34, "C7": 0.02, "C8": 0.03, "C9": 0.35, "C10": 0.48, "N1": -0.75, "N2": -1.32, "N3": -1.33, "N4": -0.89, "N5": 0.41, "N6": -0.88, "N7": -1.47, "N8": -0.74, "H1": 0.2, "H2": 0.1, "H3": 0.13, "H4": 0.06, "H5": 0.03, "H6": 0.0, "H7": 0.11, "H8": 0.12, "H9": 0.15, "H10": 0.13, "H11": 0.08, "H12": 0.07, "H13": 0.05, "H14": 0.04, "H15": 0.05}, "mean_basin_volumes_Å3": {"Mn": 10.2, "C": 8.9, "O": 17.2, "N": 13.3, "H": 6.2, "S": 32.8}}, "ground_state": {"method": "r²SCAN+rVV10", "program": "our DFT code", "energy_above_hull_meV_per_atom": 286, "magnetic_order": "ferromagnetic", "kind_of_order_is_decided_in_this_method": false}, "notes_on_the_results": {"notes": ["The remaining notes are on the crystal's structure and ground state.", "The magnetic order is undecided, since the lowest states are too close to rank with confidence. The spins lie 8.5 Å or more apart and hardly couple, so they would be paramagnetic at all but the lowest temperatures."]}, "run_times": {"this_property": ["Our DFT code, r²SCAN+rVV10 single point with Bader charges (73 atoms, 60 k-points, spin-polarised): 2.4 min on 16 vCPUs (AMD EPYC)."]}}